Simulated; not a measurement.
{"material": "amorphous SiO₂/largely crystalline HfO₂ with an oxide layer of 75% Zr and 25% Sr", "family": "dipole layers between amorphous silica and largely crystalline hafnia", "design": {"dopant": "Sr", "codopant": "Zr", "share": 75}, "added_cations_1e14_per_cm2": {"Sr": 1.81, "Zr": 5.44}, "method": "Learned potentials made this structure. NEP89 quenched the two films, and PET-MAD relaxed them, and then, with every mass set to 25 u, melted the middle of the stack at 5000 K, held it at 3200 K for 4.5 ps, cooled it to 1400 K in 9 ps and then to 100 K, and relaxed it. r²SCAN at 500 eV (PAW, Γ point, dipole correction) then relaxed it for up to 12 steps, towards 0.12 eV/Å. Atoms tagged 0 stayed where the potentials put them, and those tagged 2 moved as one body. The undoped stacks' and crystalline oxides' values were calculated beforehand in the DFT code, with the same PAW files. A threshold shift is the vacuum step of a blank, which is the same stack with a layer of HfO₂, less this stack's.", "check_against_measurements": "This method missed its check: for six elements, differences between mean shifts were 0.32 V off, where 0.25 was allowed and predicting no change gives 0.44. That supports a large change's direction, and not its size. The other quantities are unchecked. Measured with Sr alone, in other stacks: the most negative of five caps of unknown dose (Kirsch et al., Applied Physics Letters, 2008), whose shifts were 0.25 to 0.6 V in size (Sivasubramani et al., VLSI Symposium 2007). No measured shift was compared for Zr.", "limits": "There is no silicon channel, gate metal or fixed charge, and the layer was put at the interface by hand. The potentials have no explicit long-range electrostatics. PET-MAD's energies favour large dipoles more than r²SCAN's do, so it probably exaggerates differences between layers. The slab's free faces can set its gap. The melt's height is fixed by an assumed volume for each oxide, which the added thickness mostly repeats.", "note": "This is one small glass. Its step scatters from glass to glass by 0.6 to 1.2 V, depending on the layer, so only the mean of many is a prediction. A state's shares are as the DFT code divides it among the atoms, and another division would give other shares.", "zero_of_the_shifts": "The blank only adds HfO₂ to HfO₂, which should shift nothing, yet its vacuum step lies 0.26 ± 0.05 V from that of the stack with no layer, for an unknown cause. So the zero of these shifts is unsure by about that much, and those from the blank were mostly more negative than the measured ones.", "threshold_shift_of_all_cells_V": {"mean": -0.429, "standard_error": 0.064, "cells": 127, "mean_from_the_stack_with_no_layer": -0.161}, "r2SCAN": {"vacuum_step_hafnia_less_silica_eV": -0.761, "slab_gap_eV": 4.035, "highest_filled_state_shares": {"O": 0.95, "Si": 0.0, "Hf": 0.05, "Sr": 0.0, "Zr": 0.0}, "lowest_empty_state_shares": {"O": 0.34, "Si": 0.01, "Hf": 0.1, "Sr": 0.0, "Zr": 0.54}, "threshold_shift_V": -0.7, "largest_force_left_eV_per_angstrom": 0.104, "dopants": {"Sr": {"effective_coordination_number": 5.89, "oxygen_bond_angstrom": 2.575, "share_of_its_oxygens_on_Si": 0.58, "share_of_its_oxygens_on_Hf": 0.25}, "Zr": {"effective_coordination_number": 5.44, "oxygen_bond_angstrom": 2.089, "share_of_its_oxygens_on_Si": 0.54, "share_of_its_oxygens_on_Hf": 0.46}}, "Si_O_Si_bridges": 41, "oxygens_on_one_Si": 14, "O_O_bonds": 0}, "structure_from_the_learned_potentials": {"cell_angstrom": [10.5, 10.5, 29.0], "elements": "O Si O O O O O O O O O O O Si Si Si O O Si Si O O O O Si Si O Si Si O Si O Si O O O O Si O Si Si O O O Si O O O O O Si O O O O O O O Si O Si O Si O O Si Si Si Si O O O Hf O O Hf Hf O O O O O O O O O O O O Hf O O O Hf O Hf O O O O O O Hf O Hf O O Hf Hf Hf O O Hf O O O Hf Hf O O O O Hf O Hf Hf O Hf O Hf O Hf O O Hf Hf O O O Hf O O O Hf O O O O Sr Zr O O O O Zr O Zr O O Zr Zr O Zr O O Sr", "tags": "0110011100010000110011011111000110010011100000101001011000011110001100111112112222211121222111121121222111221121222211221121212211222112221112121111111111111111111111", "positions_angstrom": [[9.02, 7.674, 6.013], [9.408, 9.221, 11.815], [3.476, 7.13, 10.661], [6.569, 7.898, 8.623], [5.704, 0.952, 7.665], [3.189, 0.734, 12.992], [0.31, 8.466, 11.893], [2.515, 2.052, 8.916], [7.184, 9.766, 6.075], [5.627, 4.313, 5.447], [6.888, 3.154, 7.332], [0.65, 1.535, 13.679], [9.786, 10.264, 5.973], [10.114, 6.482, 6.351], [3.222, 9.884, 6.293], [6.782, 3.162, 5.704], [9.713, 0.32, 11.678], [0.03, 5.055, 12.648], [4.653, 4.762, 6.713], [9.652, 3.538, 5.988], [5.761, 5.958, 10.36], [1.115, 6.175, 10.603], [3.261, 10.345, 7.845], [5.968, 2.413, 9.737], [4.887, 6.874, 11.428], [2.423, 6.239, 9.72], [2.261, 0.059, 10.479], [10.339, 3.999, 11.444], [9.175, 4.836, 8.61], [6.327, 1.685, 5.213], [5.993, 0.391, 6.141], [7.026, 10.414, 9.725], [3.382, 0.89, 11.432], [0.166, 2.249, 5.846], [3.303, 5.57, 6.288], [9.464, 4.438, 10.151], [5.41, 5.811, 7.679], [2.508, 6.942, 6.705], [4.761, 0.261, 10.867], [4.836, 3.313, 14.989], [7.669, 8.999, 9.3], [2.224, 7.022, 8.298], [3.272, 8.268, 6.213], [9.987, 6.098, 7.943], [8.67, 9.215, 6.504], [1.891, 0.118, 5.672], [8.5, 8.538, 10.623], [4.352, 3.371, 7.549], [6.839, 1.424, 11.983], [10.084, 5.055, 5.541], [0.534, 0.724, 6.375], [1.127, 3.261, 10.86], [1.067, 7.062, 5.994], [9.355, 2.876, 12.159], [5.165, 7.444, 14.755], [8.748, 9.251, 8.125], [8.274, 3.358, 5.132], [9.363, 3.619, 7.571], [5.638, 2.512, 8.138], [3.509, 2.513, 11.169], [6.176, 0.964, 10.59], [5.775, 8.068, 11.97], [9.79, 1.454, 12.842], [4.597, 10.316, 5.573], [0.81, 0.624, 8.005], [6.348, 6.304, 8.879], [2.53, 3.179, 10.057], [4.223, 6.23, 14.235], [2.168, 0.381, 8.895], [7.698, 5.417, 8.874], [8.529, 9.104, 13.212], [2.965, 4.683, 9.558], [10.468, 7.326, 18.605], [5.858, 10.144, 14.646], [6.983, 8.706, 20.179], [1.845, 0.631, 23.436], [1.742, 10.045, 19.738], [0.004, 5.702, 19.698], [3.594, 7.029, 23.867], [3.594, 9.836, 23.808], [7.093, 9.838, 23.816], [7.096, 1.78, 23.866], [3.595, 4.587, 23.813], [0.435, 9.843, 15.51], [8.38, 3.384, 17.936], [5.234, 6.136, 18.564], [8.835, 4.634, 21.86], [3.49, 0.674, 19.428], [8.844, 7.355, 22.052], [8.844, 0.633, 23.438], [5.343, 9.882, 21.854], [8.843, 8.659, 18.341], [2.422, 5.969, 18.998], [5.386, 10.087, 19.502], [0.098, 0.551, 19.347], [1.845, 5.881, 23.44], [2.048, 3.061, 18.131], [4.657, 5.819, 12.675], [8.834, 9.882, 21.854], [0.072, 8.66, 20.286], [7.093, 4.589, 23.821], [5.344, 4.633, 21.859], [5.346, 0.632, 23.439], [7.223, 0.672, 19.315], [5.472, 4.456, 19.747], [3.728, 8.689, 20.144], [3.594, 1.777, 23.866], [0.096, 3.218, 22.34], [8.94, 9.83, 15.295], [1.686, 4.264, 19.69], [1.842, 4.629, 21.857], [7.19, 5.84, 20.059], [3.597, 8.467, 22.337], [1.846, 2.103, 22.048], [5.345, 7.354, 22.054], [1.842, 9.878, 21.853], [3.584, 7.4, 18.544], [8.794, 4.507, 19.592], [0.092, 9.837, 23.805], [0.096, 7.029, 23.866], [3.63, 3.655, 20.255], [1.705, 8.629, 18.343], [0.095, 8.466, 22.336], [8.63, 6.159, 18.0], [7.095, 3.223, 22.343], [8.928, 10.083, 19.752], [7.096, 7.031, 23.868], [3.596, 3.218, 22.34], [10.454, 3.317, 20.249], [7.05, 1.967, 17.646], [0.096, 1.778, 23.865], [8.843, 5.884, 23.443], [5.347, 2.105, 22.054], [7.081, 3.339, 20.243], [7.076, 7.262, 18.706], [5.346, 5.882, 23.444], [8.845, 2.106, 22.052], [0.094, 4.588, 23.811], [5.433, 8.629, 18.027], [3.604, 1.948, 17.776], [5.289, 3.094, 18.178], [1.845, 7.352, 22.05], [2.964, 0.302, 16.667], [7.094, 8.472, 22.34], [3.402, 7.747, 16.59], [8.005, 0.627, 16.435], [2.967, 9.367, 14.691], [5.368, 2.938, 13.494], [6.82, 4.166, 11.876], [1.544, 8.03, 15.581], [0.165, 7.308, 14.28], [8.653, 1.11, 13.992], [5.317, 0.539, 17.549], [7.542, 5.974, 13.528], [1.074, 6.776, 12.591], [4.512, 4.894, 15.126], [6.935, 7.759, 13.718], [0.551, 6.791, 16.794], [2.653, 6.659, 14.058], [2.205, 0.726, 14.722], [6.614, 1.326, 14.05], [6.213, 2.663, 15.713], [4.537, 9.458, 16.138], [7.941, 8.134, 15.543], [3.565, 2.43, 15.504], [9.134, 5.852, 15.562]]}, "structure_after_r2SCAN": {"cell_angstrom": [10.5, 10.5, 29.0], "elements": "O Si O O O O O O O O O O O Si Si Si O O Si Si O O O O Si Si O Si Si O Si O Si O O O O Si O Si Si O O O Si O O O O O Si O O O O O O O Si O Si O Si O O Si Si Si Si O O O Hf O O Hf Hf O O O O O O O O O O O O Hf O O O Hf O Hf O O O O O O Hf O Hf O O Hf Hf Hf O O Hf O O O Hf Hf O O O O Hf O Hf Hf O Hf O Hf O Hf O O Hf Hf O O O Hf O O O Hf O O O O Sr Zr O O O O Zr O Zr O O Zr Zr O Zr O O Sr", "tags": "0110011100010000110011011111000110010011100000101001011000011110001100111112112222211121222111121121222111221121222211221121212211222112221112121111111111111111111111", "positions_angstrom": [[9.02, 7.674, 6.013], [9.319, 9.11, 11.754], [3.296, 7.007, 10.738], [6.569, 7.898, 8.623], [5.704, 0.952, 7.665], [3.112, 0.471, 12.963], [0.259, 8.444, 11.835], [2.522, 2.034, 8.941], [7.184, 9.766, 6.075], [5.627, 4.313, 5.447], [6.888, 3.154, 7.332], [0.533, 1.295, 13.589], [9.786, 10.264, 5.973], [10.114, 6.482, 6.351], [3.222, 9.884, 6.293], [6.782, 3.162, 5.704], [9.527, 0.217, 11.594], [-0.091, 4.986, 12.615], [4.653, 4.762, 6.713], [9.652, 3.538, 5.988], [5.648, 5.886, 10.285], [0.931, 6.125, 10.504], [3.261, 10.345, 7.845], [5.93, 2.368, 9.739], [4.747, 6.7, 11.397], [2.292, 6.178, 9.705], [2.196, 0.003, 10.456], [10.229, 3.892, 11.446], [9.175, 4.836, 8.61], [6.327, 1.685, 5.213], [5.993, 0.391, 6.141], [7.0, 10.373, 9.687], [3.32, 0.784, 11.436], [0.166, 2.249, 5.846], [3.303, 5.57, 6.288], [9.419, 4.319, 10.116], [5.41, 5.811, 7.679], [2.508, 6.942, 6.705], [4.691, 0.212, 10.79], [4.617, 2.878, 14.938], [7.655, 8.972, 9.273], [2.224, 7.022, 8.298], [3.272, 8.268, 6.213], [9.987, 6.098, 7.943], [8.67, 9.215, 6.504], [1.891, 0.118, 5.672], [8.438, 8.409, 10.566], [4.352, 3.371, 7.549], [6.79, 1.282, 11.957], [10.084, 5.055, 5.541], [0.534, 0.724, 6.375], [1.05, 3.174, 10.902], [1.067, 7.062, 5.994], [9.263, 2.77, 12.184], [5.034, 7.042, 14.657], [8.748, 9.251, 8.125], [8.274, 3.358, 5.132], [9.363, 3.619, 7.571], [5.638, 2.512, 8.138], [3.418, 2.429, 11.24], [6.125, 0.885, 10.56], [5.584, 7.922, 11.94], [9.64, 1.3, 12.803], [4.597, 10.316, 5.573], [0.81, 0.624, 8.005], [6.348, 6.304, 8.879], [2.461, 3.121, 10.118], [4.046, 5.847, 14.136], [2.168, 0.381, 8.895], [7.698, 5.417, 8.874], [8.384, 8.916, 13.104], [2.857, 4.626, 9.588], [10.148, 6.563, 18.247], [5.682, 9.714, 14.464], [6.689, 7.911, 19.883], [1.517, -0.206, 23.112], [1.44, 9.285, 19.439], [-0.286, 4.951, 19.371], [3.266, 6.192, 23.544], [3.266, 8.999, 23.484], [6.765, 9.001, 23.492], [6.768, 0.943, 23.543], [3.266, 3.75, 23.49], [0.261, 9.587, 15.486], [8.209, 2.664, 17.676], [4.937, 5.448, 18.263], [8.506, 3.797, 21.536], [3.19, -0.079, 19.248], [8.515, 6.518, 21.728], [8.515, -0.204, 23.114], [5.015, 9.045, 21.531], [8.552, 7.949, 18.034], [2.123, 5.262, 18.686], [5.111, 9.346, 19.261], [-0.2, -0.198, 19.122], [1.516, 5.044, 23.117], [1.654, 2.352, 17.816], [4.554, 5.54, 12.564], [8.505, 9.045, 21.53], [-0.2, 7.853, 19.95], [6.764, 3.752, 23.498], [5.015, 3.796, 21.535], [5.017, -0.205, 23.116], [6.945, -0.089, 19.12], [5.166, 3.783, 19.46], [3.369, 7.897, 19.823], [3.266, 0.94, 23.542], [-0.233, 2.381, 22.016], [8.81, 9.469, 15.142], [1.356, 3.541, 19.375], [1.514, 3.792, 21.534], [6.9, 5.089, 19.708], [3.268, 7.63, 22.013], [1.517, 1.266, 21.725], [5.016, 6.517, 21.731], [1.514, 9.041, 21.529], [3.311, 6.67, 18.212], [8.52, 3.772, 19.293], [-0.236, 9.0, 23.482], [-0.233, 6.192, 23.542], [3.309, 2.817, 19.88], [1.351, 7.984, 17.91], [-0.233, 7.629, 22.012], [8.367, 5.463, 17.644], [6.766, 2.386, 22.019], [8.639, 9.312, 19.474], [6.768, 6.194, 23.545], [3.267, 2.381, 22.016], [10.148, 2.558, 19.941], [6.758, 1.372, 17.573], [-0.232, 0.941, 23.541], [8.515, 5.046, 23.12], [5.019, 1.268, 21.73], [6.741, 2.555, 19.866], [6.794, 6.544, 18.359], [5.017, 5.045, 23.12], [8.516, 1.269, 21.728], [-0.235, 3.75, 23.487], [5.196, 7.965, 17.745], [3.31, 1.342, 17.716], [4.995, 2.51, 17.903], [1.516, 6.515, 21.727], [2.737, -0.258, 16.525], [6.766, 7.635, 22.016], [3.201, 7.22, 16.325], [7.659, 0.139, 16.212], [2.718, 8.939, 14.491], [5.163, 2.522, 13.448], [6.516, 3.912, 11.85], [1.321, 7.736, 15.616], [0.007, 7.217, 14.144], [8.534, 0.902, 13.956], [5.051, -0.075, 17.393], [7.379, 5.722, 13.278], [1.0, 6.713, 12.504], [4.305, 4.483, 15.006], [6.786, 7.5, 13.604], [0.355, 6.142, 16.462], [2.493, 6.265, 13.92], [2.013, 0.349, 14.63], [6.476, 0.957, 14.02], [6.01, 2.228, 15.637], [4.358, 8.95, 15.898], [7.846, 7.747, 15.345], [3.367, 1.975, 15.464], [9.097, 5.372, 15.046]]}, "run_times": ["melt and quench of 2 cells with the learned potential PET-MAD, 64 runs (166 atoms): 2,000 to 5,212 s each on 4 vCPUs (AMD EPYC, Intel Xeon).", "r²SCAN relaxation, 128 runs (166 atoms): 101 to 847 s each on 16 vCPUs (AMD EPYC, Intel Xeon).", "HSE06 single point, 4 runs (166 atoms): 490 to 643 s each on 16 vCPUs (AMD EPYC)."]}